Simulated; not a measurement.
{"formula": "Bi4Se3S3", "space_group": "Pmc2_1", "property": "point defect", "of": {"defect": "Pb on Bi's site", "site": ["Bi", "2a", 0, 0.0877, 0]}, "method": {"name": "r²SCAN+rVV10 supercell at one k-point, searched from several starting structures in PBEsol, corrected for its size, and set against HSE06's band edges", "program": "VASP 6.6.1, with our DFT code for the band edges and the permittivity, and pydefect 0.10.1 for the correction", "known_error": "Twenty-four acceptors' levels were 0.26 eV from measured ones on average, and mostly too deep; formation energies were 0.5 eV off for Schottky and Frenkel pairs, nearly all in halides, and a like calculation of neutral oxygen vacancies was 0.8 eV off."}, "notes": ["Spin–orbit coupling is left out, and could move a level in the 6p shell of Pb by half an eV or more, though hardly one in its 6s shell.", "Only the nearest neighbours are listed, so longer bonds may be left out.", "The remaining notes are on the crystal's structure and ground state.", "Without spin–orbit coupling, the gap in r²SCAN+rVV10 of a compound of Pb, Bi or Po can be far wider than the real one, as it is in PbTe and Bi₂Te₃.", "With spin–orbit coupling a gap in r²SCAN+rVV10 is usually too narrow, so it needn't be nearer the real one than the gap without."], "caution": "Some of these results are doubtful; see the notes after them.", "structure": {"cell": {"a": 4.062, "b": 11.312, "c": 11.572}, "sites": [["Bi", "2a", 0, 0.0877, 0], ["Bi", "2a", 0, 0.2911, 0.3265], ["Bi", "2b", 0.5, 0.2114, 0.6505], ["Bi", "2b", 0.5, 0.4215, 0.9702], ["Se", "2a", 0, 0.0469, 0.7099], ["Se", "2a", 0, 0.3846, 0.5433], ["Se", "2b", 0.5, 0.1177, 0.4337], ["S", "2a", 0, 0.3075, 0.8651], ["S", "2b", 0.5, 0.1991, 0.1063], ["S", "2b", 0.5, 0.4456, 0.2738]], "relaxed_in": "r²SCAN+rVV10", "starting_structure": "a calculated one from the Materials Project"}, "values": {"host_band_gap_eV": 1.68, "stable_charges": [1, -1], "transition_levels": [{"charges": "+1/-1", "above_valence_band_eV": 0.28, "below_conduction_band_eV": 1.4}], "formation_energy_with_fermi_level_at_valence_band_top_eV": {"+1": 0.41, "-1": 0.98}, "formation_energy_with_fermi_level_in_mid_gap_eV": 0.14, "growth_for_these_energies": {"favours_the_defect": "most", "chemical_potentials_from_elements_at_0_K_eV": {"Pb": -1.34, "Bi": -1.1}, "in_equilibrium_with": ["the phases into which the crystal would decompose, in its place", "elemental Se", "solid Bi₂S₃ from the Materials Project", "solid Bi₂Se₂S (structure by analogy)", "solid PbBi₂S₄ from the Materials Project"]}}, "ground_state": {"method": "r²SCAN+rVV10", "program": "our DFT code", "energy_above_hull_meV_per_atom": 11, "magnetic_order": "none"}, "notes_on_the_results": {"notes": ["Charges from +1 to −1 were calculated, in a supercell of 60 atoms whose images lie 11.3 Å apart. There, at one mean-value k-point, away from Γ, VASP relaxed eleven defect structures with PBEsol, and then, with r²SCAN+rVV10, the best at each charge that the defect held. A relaxation stops, often at its first step in the second functional, once it is predicted to gain under 4 meV more in the first or 8 meV in the second, and that gain is counted. One that runs out of steps may have up to 50 meV left. The size correction (after Kumagai and Oba) uses a static permittivity of 20 to 107 by axis. Of three sites it is on the one that is lowest at a charge of −1, by 0.06 and 0.16 eV in PBEsol. Its other charges were started only there, and on another site its levels may differ. Of the four sites that Bi has, only three were calculated.", "Aligned by the mean electrostatic potential, HSE06's valence-band top lies 0.23 eV below r²SCAN+rVV10's, and its conduction-band bottom 0.08 eV above r²SCAN+rVV10's, whose gap is 1.38 eV with the supercell's settings. These values leave out spin–orbit coupling, which narrows the ground state's gap by 0.51 eV. Unless it is said below, a deep level stays put while those edges move, so its depth changes by that edge's shift.", "The level (+1/−1) takes more than one electron at once (negative U), and there the charge 0 lies 0.28 eV higher by a hydrogen-like estimate.", "At a charge of −1, it has 3 S at 2.83 to 2.95 Å and 4 Se at 3.00 to 3.38 Å, where Bi had 3 S at 2.69 to 2.94 Å and 4 Se at 2.87 to 3.39 Å. At a charge of +1, it has 3 S at 2.81 to 2.97 Å and 4 Se at 2.87 to 3.27 Å, where Bi had 3 S at 2.69 to 2.94 Å and 4 Se at 2.87 to 3.39 Å, and lies 0.6 Å off the site, and 2 S atoms have moved 0.7 to 0.8 Å off their sites, and two S have formed a bond of 2.10 Å.", "These energies put the crystal 11 meV per atom above its competing phases of other formulas, which is within the functional's error, so it is taken as level with them, which narrows the chemical potentials' range or fixes them.", "With the Fermi level less than 0.70 eV below the conduction-band bottom its energy is below zero, so it would form until it had pushed the Fermi level back."]}, "run_times": {"this_property": ["Our DFT code, r²SCAN single point, 2 runs (20 atoms): 25 s (20 k-points) and 49 s (84 k-points) on 4 vCPUs (AMD EPYC).", "Our DFT code, r²SCAN single point with band energies, 2 runs (20 atoms, 20 k-points): 19 s (bands at 18 k-points) and 28 s (bands at 59 k-points) on 16 vCPUs (AMD EPYC).", "Our DFT code, r²SCAN single point with band energies, 2 runs (20 atoms): 31 s (20 k-points, bands at 7 k-points) and 41 s (63 k-points, bands at 4 k-points) on 4 vCPUs (AMD EPYC).", "Our DFT code, HSE06 single point with band energies (20 atoms, 32 k-points, bands at 3 k-points): 3.5 min on 32 vCPUs (AMD EPYC).", "Our DFT code, r²SCAN DFPT Γ-point phonons, permittivity and Born charges with their ground state (20 atoms, 40 k-points, further k-points of its own for the field's response): 5.7 min on 16 vCPUs (AMD EPYC).", "pydefect, finite-size charge corrections, 10 runs: 2 to 5 s each on 4 vCPUs (Intel Xeon), summing to 32 s.", "Its runs, timed or not, include those on the perfect crystal, and any on an element, but not those behind its hull of competing phases."]}}